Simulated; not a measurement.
{"formula": "Mg30ZnCoO32", "space_group": "P4/mmm", "property": "refractive index and optical absorption", "method": {"name": "r²SCAN+U by independent particles, moved to HSE06's gap, without excitons, local fields, phonons or spin–orbit coupling", "program": "dft", "known_error": "We have no test on magnets, and in our tests on 54 other crystals with direct gaps over 1.2 eV, it missed the refractive index measured below the gap by 3% on average."}, "notes": ["In a magnet one shift for all transitions is crude, and those within an ion's own shell, which colour many such crystals, are missing. Its magnetic order, with its orbitals, has less symmetry than the given structure, and so adds to any difference between polarisations. Domains, or warmth, would average that part out.", "The onsets share the error of HSE06's gap. In our tests on 44 magnetic insulators of 3d metals, HSE06 missed the measured gap, mostly an edge of absorption, by 0.7 eV on average, and was usually too wide.", "The remaining notes are on the crystal's structure and ground state.", "In our tests on oxides, the gap in r²SCAN with a U missed measured ones by 0.5 eV on average, and was about as often too wide as too narrow.", "r²SCAN+U can choose the wrong magnetic order, or give one to a crystal that really has none."], "caution": "The crystal's structure or ground state is in some doubt; see the notes after the results.", "values": {"refractive_index_at_long_wavelengths": 1.7, "electronic_permittivity": 2.9, "refractive_index_at_589_nm": 1.72, "birefringence_at_long_wavelengths": 0.004, "birefringence_at_589_nm": 0.005, "abbe_number": 65, "onset_of_direct_absorption_at_1_per_μm_eV": 6.4, "onset_above_band_gap_eV": 1.69, "onset_of_direct_absorption_at_10_per_μm_eV": 6.65, "direct_absorption_at_589_nm_per_μm": 0, "efficiency_of_an_ideal_solar_cell_0.5_μm_thick_by_direct_absorption_percent": 0.0}, "structure": {"cell": {"a": 8.417, "c": 8.417}, "sites": [["Mg", "1a", 0, 0, 0], ["Mg", "1b", 0, 0, 0.5], ["Mg", "2e", 0, 0.5, 0.5], ["Mg", "2f", 0, 0.5, 0], ["Mg", "4j", 0.2501, 0.2501, 0], ["Mg", "4k", 0.2502, 0.2502, 0.5], ["Mg", "8s", 0.2501, 0, 0.25], ["Mg", "8t", 0.2501, 0.5, 0.25], ["Zn", "1c", 0.5, 0.5, 0], ["Co", "1d", 0.5, 0.5, 0.5], ["O", "2g", 0, 0, 0.25], ["O", "2h", 0.5, 0.5, 0.2498], ["O", "4i", 0, 0.5, 0.25], ["O", "4l", 0.2498, 0, 0], ["O", "4m", 0.2498, 0, 0.5], ["O", "4n", 0.247, 0.5, 0], ["O", "4o", 0.2469, 0.5, 0.5], ["O", "8r", 0.2504, 0.2504, 0.25]], "relaxed_in": "r²SCAN+U (U = 2.3 eV on Co)", "starting_structure": "a calculated one from the Materials Project"}, "ground_state": {"method": "r²SCAN+U", "program": "dft", "energy_above_hull_meV_per_atom": 3, "magnetic_order": "ferromagnetic", "kind_of_order_is_decided_in_this_method": false}, "notes_on_the_results": {"notes": ["Every transition is moved up by 1.10 eV, which makes the least direct gap 4.73 eV, as in HSE06. The band gap in HSE06 is 4.71 eV, and without phonons nothing is absorbed between the two. The calculated cell is nearly 32 copies of a smaller one, whose bands it folds together, so the least direct gap here may be an indirect gap of that smaller cell.", "The transition across r²SCAN+U's least direct gap, at X in this cell's folded zone, is forbidden or nearly so: its Kane energy 2|p|²/m is under 0.01 eV. The first transition at that point whose mean Kane energy is 1 eV or more lies 3.01 eV higher.", "Direct absorption that is under 1 per μm, but can still matter in a thick piece, begins at the least direct gap of 4.73 eV.", "Some polarisation reaches 1 per μm at 6.18 eV, and at 6.45 eV all of them do, a spread of 0.27 eV. By axis, it is first reached at 6.40 eV across c and 6.18 eV along c. In between, the strongest absorption falls back to 0.90 per μm, at 6.30 eV.", "Up to 12 eV, the mean ε₂, smoothed by 0.1 eV, has a peak of 3.0 at 10.7 eV.", "The remaining notes are on the crystal's structure and ground state.", "The magnetic order is undecided, since the lowest states are too close to rank with confidence. The spins lie 8.4 Å or more apart and hardly couple, so they would be paramagnetic at all but the lowest temperatures."]}, "run_times": {"this_property": ["HSE06 single point with band energies (64 atoms, 12 k-points, bands at 4 k-points, spin-polarised): 4.5 min on 32 vCPUs (Intel Xeon).", "r²SCAN+U single point with independent-particle optics (64 atoms, 80 k-points, 416 bands, k·p interpolation between the k-points, spin-polarised): 8.3 min on 16 vCPUs (Intel Xeon).", "r²SCAN+U single point with independent-particle optics (64 atoms, 80 k-points, 1 k-point for the optics, 100 empty bands, spin-polarised): 6.5 min on 16 vCPUs (Intel Xeon).", "Together these used 6.4 vCPU-hours."]}}